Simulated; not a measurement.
{"formula": "AgGaSiO4", "space_group": "I-4", "property": "orbital make-up of the electronic states", "method": {"name": "r²SCAN, with Löwdin's projections of the states", "program": "our DFT code", "known_error": "In our tests on 61 crystals, our DFT code and VASP agreed within 0.05 eV on a centre and 1 point on a share nine times in ten, but another choice of orbitals often changes a share by 10 to 60% of itself, and typically moves a centre by 0.1 eV, or by 0.3 for an early metal's d and 0.7 for a metal's p."}, "notes": ["Our DFT code projects the states on free atoms' orbitals, made orthogonal by Löwdin's method, and our own script averages over energy, so counts and shares are approximate.", "A shell's centre is the mean energy of the middle 80% of its filled states, over all its element's atoms, and its marks are the means around their 10% and 90% points. Its count includes its share of the bonds, so a formally empty shell has one too.", "What a shell has below the lowest energy that is counted, as in the 2s bands of N, O and F, is left out, so its count can be short.", "Energies are from the valence-band top, and states are counted down to −12 eV, or −17 for Ga 4s. A shell may have gaps between its marks, so its centre is a mean and needn't be a level. Weight in a distant band can pull a mark far out, and the centre too.", "The shares of the highest filled and the lowest empty state are means over any states that are degenerate with them. Those within 0.3 eV can differ, since a flatter band nearby can outweigh that state.", "The remaining notes are on the crystal's structure and ground state.", "r²SCAN puts Cu's and Ag's filled d levels too high, so such a compound's gap is typically 0.8 to 1.5 eV too narrow, and can close."], "caution": "Some of these results are doubtful; see the notes after them.", "values": {"filled_shells": {"Ag 4d": {"electrons_per_atom": 9.9, "centre_eV": -1.23, "lower_mark_eV": -3.1, "upper_mark_eV": -0.3}, "Ga 4s": {"electrons_per_atom": 0.5, "centre_eV": -7.38, "lower_mark_eV": -8.3, "upper_mark_eV": -4.7}, "Ga 4p": {"electrons_per_atom": 0.8, "centre_eV": -4.83, "lower_mark_eV": -6.6, "upper_mark_eV": -2.5}, "Si 3p": {"electrons_per_atom": 0.9, "centre_eV": -4.94, "lower_mark_eV": -6.6, "upper_mark_eV": -2.8}, "O 2p": {"electrons_per_atom": 5.1, "centre_eV": -3.51, "lower_mark_eV": -6.5, "upper_mark_eV": -1.2}}, "shares_within_0.3_eV_of_the_valence_band_top_percent": {"Ag 4d": 63, "O 2p": 34, "Si 3p": 1, "the rest": 2}, "shares_within_0.3_eV_of_the_conduction_band_bottom_percent": {"Ga 4s": 13, "O 2p": 4, "Ga 4p": 1, "Ag 4d": 1, "the rest": 81}, "shares_of_the_highest_filled_state_percent": {"Ag 4d": 61, "O 2p": 36, "Si 3p": 1, "the rest": 2}, "shares_of_the_lowest_empty_state_percent": {"Ga 4s": 14, "O 2p": 1, "Ag 4d": 1, "the rest": 85}}, "structure": {"cell": {"a": 5.064, "c": 7.623}, "sites": [["Ag", "2a", 0, 0, 0], ["Ga", "2b", 0, 0, 0.5], ["Si", "2c", 0, 0.5, 0.25], ["O", "8g", 0.1366, 0.2705, 0.369]], "relaxed_in": "r²SCAN", "starting_structure": "a calculated one from the Alexandria database"}, "ground_state": {"method": "r²SCAN", "program": "our DFT code", "energy_above_hull_meV_per_atom": 48, "magnetic_order": "none"}, "notes_on_the_results": {"notes": ["The rest of the states lies in shells that aren't named, such as most elements' outer s, or in no orbital, as between the atoms. At the conduction-band bottom it is so large that the named shells are a poor description. Most metals' empty p shells aren't projected on, so their neighbours' counts and shares take in part of that weight."]}, "run_times": {"this_property": ["Our DFT code, r²SCAN single point with density of states (7 atoms, 7×7×7 k-mesh, 15×15×15 k-mesh for the density of states): 20 s on 16 vCPUs (AMD EPYC)."]}}